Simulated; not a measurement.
{"formula": "Cs2NaZrBr6", "space_group": "Fm-3m", "property": "Bader charges", "method": {"name": "r²SCAN+rVV10, with Bader's analysis of the density", "program": "our DFT code", "known_error": "In our tests on over 100 crystals, our DFT code's and VASP's mean charges of an element differed by 0.01 e in the median, and by about 0.3 e at most, in perchlorates, where our DFT code's match a calculation with all the electrons."}, "notes": ["A Bader charge is not an oxidation state: in a salt it's usually smaller, and in an alloy it also counts how the atoms share the space.", "Our own script averages the atoms' charges, and gives any maximum of the density on a bond between two like atoms of a non-metal or metalloid to those atoms.", "The remaining notes are on the crystal's structure and ground state.", "Without a U, the gap in r²SCAN+rVV10 of a compound with moments on an open d shell can be several times too narrow.", "r²SCAN+rVV10 can choose the wrong magnetic order, or give one to a crystal that really has none."], "caution": "The crystal's structure or ground state is in some doubt; see the notes after the results.", "values": {"mean_charges_e": {"Cs": 0.87, "Na": 0.87, "Zr": 1.93, "Br": -0.76}, "mean_basin_volumes_Å3": {"Cs": 39.6, "Na": 8.9, "Zr": 14.8, "Br": 39.3}}, "structure": {"cell": {"a": 11.066}, "sites": [["Cs", "8c", 0.25, 0.25, 0.25], ["Na", "4a", 0, 0, 0], ["Zr", "4b", 0.5, 0.5, 0.5], ["Br", "24e", 0.2567, 0, 0]], "relaxed_in": "r²SCAN+rVV10", "starting_structure": "a calculated one from the Alexandria database"}, "ground_state": {"method": "r²SCAN+rVV10", "program": "our DFT code", "energy_above_hull_meV_per_atom": 31, "magnetic_order": "antiferromagnetic"}, "notes_on_the_results": {"notes": ["The remaining notes are on the crystal's structure and ground state.", "A distortion to a lower symmetry strains the crystal by up to 1.0% and shifts atoms by up to 0.02 Å, which is averaged out in the structure that is given."]}, "run_times": {"this_property": ["Our DFT code, r²SCAN+rVV10 single point with Bader charges (20 atoms, 64 k-points, spin-polarised): 70 s on 16 vCPUs (Intel Xeon)."]}}